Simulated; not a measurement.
{"formula": "C11H12AgBrN2", "space_group": "P-1", "property": "relaxed structure and formation energy", "method": {"name": "r²SCAN+rVV10", "program": "dft", "known_error": "On molecular and organic crystals with hydrogen in our tests, none with a Hubbard U, it put 14 formation energies 0.1 eV per atom below their measured enthalpies, and made volumes 5% too small, on average. Its competing phases and elements may have used any of our builds. Put on one zero, their energies agreed within 0.13 meV per atom in nine of ten, but about one magnetic run in fifty ended in another state."}, "notes": ["The hull is built from a list of measured and predicted phases of these elements, in the same method. Most of those were relaxed by a learned potential and then loosely by DFT, which in a few left the potential's cell as it was.", "In our tests the cohesive energies of 22 transition metals missed by 0.4 eV per atom on average, and a compound carries its elements' errors in proportion.", "The formation energy leaves out zero-point energy, which matters with so much hydrogen.", "An organic compound can lie far above the hull and still keep, since its bonds change only over high barriers.", "The groups are judged by their atoms' distances, and leave out bonds to metals.", "A label such as Ag1 counts that element's sites, in the structure's order.", "The formation energy is relative to fcc Ag, graphite, N₂ molecules, H₂ molecules and solid Br₂.", "Our list of phases has no other structure of this formula, so none was compared.", "r²SCAN+rVV10 puts Cu's and Ag's filled d levels too high, so such a compound's gap is typically 0.6 to 1.1 eV too narrow, and can close."], "structure": {"cell": {"a": 6.232, "b": 8.533, "c": 11.716, "alpha": 68.21, "beta": 85.33, "gamma": 69.84}, "sites": [["Ag", "1a", 0, 0, 0], ["Ag", "1d", 0.5, 0, 0], ["C", "2i", 0.0364, 0.2814, 0.5315], ["C", "2i", 0.099, 0.7971, 0.6565], ["C", "2i", 0.1306, 0.1354, 0.3839], ["C", "2i", 0.1313, 0.7513, 0.9816], ["C", "2i", 0.1458, 0.5728, 0.2034], ["C", "2i", 0.1732, 0.843, 0.7555], ["C", "2i", 0.1927, 0.6507, 0.5085], ["C", "2i", 0.1976, 0.1744, 0.4778], ["C", "2i", 0.26, 0.6904, 0.6017], ["C", "2i", 0.2623, 0.4511, 0.0342], ["C", "2i", 0.2656, 0.5254, 0.9099], ["N", "2i", 0.181, 0.5909, 0.0757], ["N", "2i", 0.1838, 0.7086, 0.8797], ["H", "2i", -0.0353, 0.6354, 0.2149], ["H", "2i", 0.0539, 0.97, 0.7578], ["H", "2i", 0.091, 0.31, 0.6048], ["H", "2i", 0.1996, 0.431, 0.2608], ["H", "2i", 0.2554, 0.0496, 0.343], ["H", "2i", 0.2452, 0.6387, 0.2296], ["H", "2i", 0.3077, 0.3124, 0.0951], ["H", "2i", 0.3178, 0.4628, 0.8426], ["H", "2i", 0.3189, 0.5683, 0.4661], ["H", "2i", 0.342, 0.8574, 0.7383], ["H", "2i", 0.3758, 0.1211, 0.5104], ["H", "2i", 0.4396, 0.6399, 0.6313], ["Br", "2i", 0.4877, 0.1572, 0.7745]], "relaxed_in": "r²SCAN+rVV10", "before_relaxation": {"source": "a measured one from the Crystallography Open Database", "space_group": "P-1", "cell": {"a": 6.445, "b": 8.65, "c": 11.772, "alpha": 69.05, "beta": 85.31, "gamma": 69.63}, "sites": [["Ag", "1a", 0, 0, 0], ["Ag", "1d", 0.5, 0, 0], ["C", "2i", 0.0392, 0.2789, 0.5281], ["C", "2i", 0.0986, 0.798, 0.6579], ["C", "2i", 0.1253, 0.1403, 0.377], ["C", "2i", 0.1305, 0.7532, 0.981], ["C", "2i", 0.146, 0.5782, 0.2009], ["C", "2i", 0.173, 0.8429, 0.7566], ["C", "2i", 0.1836, 0.6595, 0.5061], ["C", "2i", 0.1932, 0.1786, 0.4702], ["C", "2i", 0.2525, 0.6978, 0.5988], ["C", "2i", 0.2594, 0.457, 0.031], ["C", "2i", 0.2639, 0.5293, 0.9084], ["N", "2i", 0.1788, 0.5958, 0.0734], ["N", "2i", 0.1831, 0.7109, 0.8792], ["H", "2i", 0.007, 0.623, 0.2], ["H", "2i", 0.073, 0.955, 0.756], ["H", "2i", 0.084, 0.309, 0.6], ["H", "2i", 0.208, 0.456, 0.237], ["H", "2i", 0.228, 0.077, 0.339], ["H", "2i", 0.237, 0.633, 0.218], ["H", "2i", 0.3, 0.358, 0.061], ["H", "2i", 0.305, 0.482, 0.851], ["H", "2i", 0.312, 0.58, 0.467], ["H", "2i", 0.312, 0.854, 0.737], ["H", "2i", 0.319, 0.154, 0.489], ["H", "2i", 0.406, 0.658, 0.626], ["Br", "2i", 0.4804, 0.1565, 0.7794]]}}, "values": {"formation_energy_eV_per_atom": -0.043, "energy_above_hull_meV_per_atom": 204, "cohesive_energy_eV_per_atom": 4.75, "band_gap_eV": 2.99, "gap_is_direct": false, "least_direct_gap_eV": 3.19, "density_g_per_cm3": 2.2, "volume_Å3_per_atom": 10.04, "magnetic_order": "none", "covalent_groups_of_non_metals_per_formula_unit": {"C11H12N2": 1}, "dimensions_of_bonding": 1, "is_polar": false, "nearest_neighbours_Å": {"C–H": 1.08, "C–N": 1.35, "C–C": 1.36, "Ag–C": 2.08, "Ag–Br": 2.47}, "neighbours": {"Ag1": "2 C at 2.08 Å (180° apart) and 2 Ag at 3.12 Å", "Ag2": "2 Br at 2.47 Å (180° apart) and 2 Ag at 3.12 Å", "C1, C3, C7, C8 and C9": "1 H at 1.08 to 1.09 Å and 2 C at 1.39 to 1.40 Å (C–C–C 120 to 121°)", "C2": "3 C (1 at 1.39, 1 at 1.40 and 1 at 1.50 Å)", "C4": "2 N at 1.35 and 1.36 Å (104° apart) and 1 Ag at 2.08 Å", "C5": "3 H at 1.09 Å and 1 N at 1.45 Å", "C6": "2 H at 1.09 Å (107° apart), 1 N at 1.47 Å and 1 C at 1.50 Å (N–C–C 113°)", "C10 and C11": "1 H at 1.08 Å, 1 C at 1.36 Å and 1 N at 1.37 to 1.38 Å (C–C–N 106 to 107°)", "N1 and N2": "3 C at 1.35 to 1.47 Å", "H1, H2, H3, H4, H5, H6, H7, H8, H9, H10, H11 and H12": "1 C at 1.08 to 1.09 Å", "Br": "1 Ag at 2.47 Å"}, "lowest_mixture_of_other_formulas": [{"formula": "C", "share_of_atoms": 0.361}, {"formula": "CH4", "space_group": "I-43m", "share_of_atoms": 0.232, "formation_energy_eV_per_atom": -0.258, "structure_is_from": "the Materials Project"}, {"formula": "NH4Br", "space_group": "P-43m", "share_of_atoms": 0.222, "formation_energy_eV_per_atom": -0.6, "structure_is_from": "the Materials Project"}, {"formula": "NH3", "space_group": "P2_13", "share_of_atoms": 0.148, "formation_energy_eV_per_atom": -0.365, "structure_is_from": "the Materials Project"}, {"formula": "Ag", "share_of_atoms": 0.037}], "energy_above_that_mixture_meV_per_atom": 204}, "measured": ["The calculation began from the structure of COD 7016960 (Hirtenlehner et al., Dalton transactions, 2011, doi:10.1039/c1dt11175b)."], "notes_on_the_results": {"notes": ["DFT reaches this structure both by itself and after a learned potential has taken the relaxation's first steps. No distortion of lower symmetry was looked for, except any that an order of spins or orbitals brings, so the crystal may be unstable against one.", "Its volume ends 6% smaller than in the measured structure from which it began. The calculation leaves out thermal and zero-point expansion.", "The strongest bonds, judged by their lengths, form chains, and the shortest contact between those is H–H at 2.20 Å. Between atoms other than H it is C–C at 3.15 Å.", "No moments survive from a start with parallel spins.", "The band gap is indirect, from the zone-boundary point k = (0, 0.5, 0) to a point near k = (0.46, 0.6, 0.28). The least direct gap lies at the zone-boundary point k = (0, 0.5, 0). Here k is in the reciprocal axes of the conventional cell."]}, "run_times": {"relaxation_and_ground_state": ["The learned potential PET-MAD, first guess at the structure, which DFT may not use (54 atoms): 19 s on 4 vCPUs (Intel Xeon).", "r²SCAN+rVV10 single point, 2 runs (54 atoms, spin-polarised): 10 s (18 k-points) and 15 s (24 k-points) on 16 vCPUs.", "r²SCAN+rVV10 relaxation, 4 runs (54 atoms): from 10 s (24 k-points, 2 steps) to 42 s (90 k-points, 2 steps) on 16 vCPUs, summing to 1.7 min.", "r²SCAN+rVV10 single point with band energies, 2 runs (54 atoms, 24 k-points): 21 s (bands at 111 k-points) and 28 s (bands at 52 k-points) on 16 vCPUs (Intel Xeon).", "Together these used 48 vCPU-minutes."]}}